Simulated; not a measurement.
{"formula": "La4Bi2O9", "space_group": "P1", "property": "point defect", "of": {"defect": "O vacancy", "site": ["O", "1a", 0.1668, 0.598, 0.5796]}, "method": {"name": "r²SCAN supercell at one k-point, searched from several starting structures in PBEsol, corrected for its size, and set against HSE06's band edges", "program": "VASP 6.6.1, with our DFT code for the band edges and the permittivity, and pydefect 0.10.1 for the correction", "known_error": "Seven anion vacancies' levels were 0.6 eV from measured ones on average; formation energies were 0.5 eV off for Schottky and Frenkel pairs, nearly all in halides, and a like calculation of neutral oxygen vacancies was 0.8 eV off."}, "notes": ["Its structure at a charge of 0 isn't described here, and may differ by bonds that are broken or made. Only the nearest neighbours are listed, so longer bonds may be left out. In such a compound of Bi, HSE06's gap may be too wide as well as too narrow, and the levels' depths err with it. The edges' error also passes into the formation energies of charged states, and of those with a shallow or localised carrier.", "The remaining notes are on the crystal's structure and ground state.", "With spin–orbit coupling a gap in r²SCAN is usually too narrow, so it needn't be nearer the real one than the gap without."], "caution": "Some of these results are doubtful; see the notes after them.", "structure": {"cell": {"a": 5.815, "b": 5.842, "c": 9.325, "alpha": 108.78, "beta": 93.94, "gamma": 92.45}, "sites": [["La", "1a", 0, 0, 0], ["La", "1a", 0.0092, 0.3597, 0.723], ["La", "1a", 0.0465, 0.6783, 0.3611], ["La", "1a", 0.5638, 0.4941, 0.0176], ["Bi", "1a", 0.4609, 0.8434, 0.7441], ["Bi", "1a", 0.6219, 0.0811, 0.3179], ["O", "1a", 0.1668, 0.598, 0.5796], ["O", "1a", 0.2702, 0.1703, 0.8591], ["O", "1a", 0.2928, 0.7077, 0.9003], ["O", "1a", 0.3832, 0.7468, 0.2599], ["O", "1a", 0.7608, 0.6578, 0.844], ["O", "1a", 0.7666, 0.1747, 0.8648], ["O", "1a", 0.8241, 0.8332, 0.1748], ["O", "1a", 0.837, 0.3302, 0.2028], ["O", "1a", 0.8519, 0.0498, 0.4926]], "relaxed_in": "r²SCAN", "starting_structure": "a calculated one from the Materials Project"}, "values": {"host_band_gap_eV": 3.61, "stable_charges": null, "transition_levels": [{"charges": "+2/+1", "above_valence_band_eV": 2.55, "below_conduction_band_eV": 1.06}, {"charges": "+1/0", "above_valence_band_eV": null, "below_conduction_band_eV": null}, {"charges": "0/-2", "above_valence_band_eV": null, "below_conduction_band_eV": null}], "formation_energy_with_fermi_level_at_valence_band_top_eV": {"+2": -2.84, "+1": -0.29, "0": null, "-1": 4.99, "-2": 7.55}, "formation_energy_with_fermi_level_in_mid_gap_eV": 0.77, "growth_for_these_energies": {"favours_the_defect": "most", "chemical_potentials_from_elements_at_0_K_eV": {"O": -2.32}, "in_equilibrium_with": ["the phases into which the crystal would decompose, in its place", "elemental Bi", "solid La₂O₃ from the Materials Project", "solid La₃Bi₅O₁₂ (structure by analogy)"]}, "opposite_growth": {"chemical_potentials_from_elements_at_0_K_eV": {"O": -1.12}, "in_equilibrium_with": ["the phases into which the crystal would decompose, in its place", "solid La₂O₃ from the Materials Project", "solid La₃Bi₅O₁₂ (structure by analogy)", "solid La₃BiO₇ from Alexandria"], "adds_to_formation_energy_eV": 1.21}, "unpaired_electrons": {"+2": 0, "+1": 1, "0": 0, "-2": 0}, "capture_of_a_carrier": {"charge_before": 1, "captures": "hole", "zero_phonon_line_eV": 2.55, "relaxation_energy_eV": 0.69, "mean_phonon_energy_meV": 50, "huang_rhys_factor": 13.9, "classical_barrier_to_nonradiative_capture_eV": 1.24, "emission_peak_if_radiative_eV": 1.85, "emission_width_at_300_K_eV": 0.51}}, "ground_state": {"method": "r²SCAN", "program": "our DFT code", "energy_above_hull_meV_per_atom": 96, "magnetic_order": "none"}, "notes_on_the_results": {"notes": ["Charges from +2 to −4 were calculated, in a supercell of 60 atoms whose images lie 10.6 Å apart. There, at one mean-value k-point, away from Γ, VASP relaxed 19 defect structures with PBEsol, and then, with r²SCAN, the best at each charge that the defect held. A relaxation stops, often at its first step in the second functional, once it is predicted to gain under 4 meV more in the first or 8 meV in the second, and that gain is counted. One that runs out of steps may have up to 50 meV left. The size correction (after Kumagai and Oba) uses a static permittivity of 11 to 25 by axis. Of three sites it is on the one that is lowest at a charge of +2, by 0.64 and 0.93 eV in PBEsol. Its other charges were started only there, and on another site its levels may differ. Of the nine sites that O has, only three were calculated.", "Aligned by the mean electrostatic potential, HSE06's valence-band top lies 0.43 eV below r²SCAN's, and its conduction-band bottom 0.29 eV above r²SCAN's, whose gap is 2.89 eV with the supercell's settings. These values leave out spin–orbit coupling, which narrows the ground state's gap by 0.13 eV. Unless it is said below, a deep level stays put while those edges move, so its depth changes by that edge's shift.", "At a charge of +2, its 2 nearest La (at first 2.30 to 2.41 Å away) move about 0.25 Å outwards, and its nearest Bi (at first 2.31 Å away) moves about 0.2 Å outwards. At a charge of +1, with one unpaired electron and 53% of the atoms' spin on one Bi, one La and one O, its 2 nearest La (at first 2.30 to 2.41 Å away) move about 0.15 Å outwards, and its nearest Bi (at first 2.31 Å away) moves about 0.15 Å outwards. At a charge of −2, one Bi atom nearby moves 1.5 Å towards the site, and then has 1 O at 2.27 Å. At a charge of −3, with one unpaired electron and 66% of the atoms' spin on one Bi, one Bi atom nearby moves 2.2 Å, and then has 1 Bi at 3.12 Å, 2 O at 3.33 to 3.56 Å and 4 La at 3.39 to 4.05 Å.", "At a charge of −4 it or the atoms near it can rearrange, but the best such structure that was found misses being stable by 0.23 eV where it comes nearest: one Bi atom nearby moves 1.3 Å towards the site, and then has 1 O at 2.25 Å.", "These energies put the crystal 96 meV per atom above its competing phases of other formulas, so it is taken as level with them, which narrows the chemical potentials' range or fixes them.", "At a charge of +1 the defect can capture a hole from the valence-band top, which frees 2.55 eV. The atoms then move, by 2.8 amu^½ Å in mass-weighted distance, and give 0.69 eV to phonons, so the emission peaks at 1.85 eV. Of that relaxation, 0.32 eV is the correction for the cell's size, mostly for the ions' polarisation beyond it. The motion and its forces are only those within the cell. By the forces that set off that motion, the phonons' mean energy is 50 meV, and so the Huang–Rhys factor is 14. That makes the band 0.44 eV wide at half its height in the cold, and 0.51 eV at 300 K. The two states' parabolas cross 1.2 eV up, which is the classical barrier to capture without light. Any error in HSE06's gap passes into these energies. Stiff modes rule the phonons' mean energy, so the Huang–Rhys factor is a lower bound. The hole is taken from its band's edge, though by this method it first traps itself in this crystal, by 0.76 eV, which would lower the zero-phonon line by as much. In our tests in GaN, this method's emission peaks were 0.15 to 0.9 eV too low.", "Much of the conduction-band bottom lies on La, whose 4f levels r²SCAN misplaces, so the defect's levels are less sure than usual. At a charge of −3 the defect has more electrons than its kind usually holds. The extra electrons may be trapped on the host's atoms beside it, and no run shows whether they would be lower if trapped far away.", "The closed shell at a charge of 0 came out unstable beside a stable open one, from whose structure it wasn't started. So a lower form or spin of it may have been missed, and its energy and levels aren't settled. A charge more negative than −2 would be unusual for this defect, and isn't counted. Whether a charge more negative than −2 is stable isn't known, since that turns on an energy that this method can't give.", "These numbers aren't settled, and are only for information. The charges that came out stable are +2, +1, −2 and −3. With the Fermi level at the valence-band top, the formation energy came out at 2.57 eV at a charge of 0, 10.19 eV at −3 and 14.03 eV at −4. Counted from the valence-band top, the runs put the level (+1/−2) at 2.61 eV and the level (−2/−3) at 2.64 eV.", "O₂ is taken as no richer than at 1000 K and 1 bar, and all else is at 0 K. With the Fermi level less than 1.42 eV above the valence-band top its energy is below zero, so it would form until it had pushed the Fermi level back. No growth is in equilibrium with so unstable a crystal. Its own atoms' chemical potentials are on average 0.10 eV higher than those that are used, and one element's may be many times that, which would shift the formation energies, but not the levels.", "The remaining notes are on the crystal's structure and ground state.", "The crystal's relaxation moved far from the starting structure.", "Without spin–orbit coupling, a wide gap in r²SCAN of an oxide of Bi is typically within about 10% of the measured edge of absorption."]}, "run_times": {"this_property": ["Our DFT code, r²SCAN single point (15 atoms, 36 k-points): 20 s on 4 vCPUs (Intel Xeon 6975P-C).", "Our DFT code, HSE06 single point with band energies (15 atoms, 36 k-points, bands at 3 k-points): 2.9 min on 16 vCPUs (AMD EPYC).", "Our DFT code, r²SCAN single point with band energies (15 atoms, 75 k-points, bands at 4 k-points): 68 s on 4 vCPUs (Intel Xeon Platinum 8124M).", "Our DFT code, r²SCAN DFPT Γ-point phonons, permittivity and Born charges with their ground state (15 atoms, 36 k-points, further k-points of its own for the field's response): 65 s on 16 vCPUs (AMD EPYC).", "pydefect, finite-size charge corrections, 24 runs: 2 to 4 s each on 4 vCPUs, summing to 69 s.", "Its runs, timed or not, include those on the perfect crystal, and any on an element, but not those behind its hull of competing phases."]}}